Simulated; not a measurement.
{"series": "Core levels of the products of the adsorption of the compounds MMe3 on amorphous Al₂O₃ with 7.2 F per nm²", "what_changes": "the central atom M", "about": "These values are gathered from the members' own records, and the series may have further members that aren't given here. A pair of members is compared in the methods that have both. The methods disagree on it if two put it in opposite orders, each by more than any stated margin, and it's otherwise too close to tell if one is within that margin. Signs are counted likewise. A percentage is null where the mean size is within the margin. Agreement between methods doesn't show that they're right.", "quantities": [{"quantity": "shift of the named atom's line from the free molecule's, in eV", "methods_and_checks": ["Plane-wave PAW DFT in VASP 6.6.1, as the difference of total energies with and without a core hole, corrected on a surface for the hole's periodic images. Each functional takes the same structure, which r²SCAN+rVV10 in our DFT code relaxed, mostly from a learned potential's proposal. Each element's binding energies are tied to one measured line, so the functionals' agreement on their size shows little, and it's their changes between members that test them. The runs have a frozen core, and on our test molecules r²SCAN's 2p shifts of Al, Si, P and S were on average 6 to 7% larger than all-electron PySCF's, by up to 0.6 eV, and some metals' were off by as large a share or more. A small shift whose initial- and final-state parts nearly cancel can be off by a larger one. A member with unlike atoms of an element gives the sort that its note names. Unless the quantity names an element, that atom can be of another element from one member to the next, as the one that binds comes first. Outside metals each face has its own zero, its vacuum level, so a change of binding energy between faces includes that of their potentials, and spectra wouldn't show it as it stands. Members can differ in their site and coverage, and their own records have the known errors."], "members": [{"member": "AlMe3", "note": "2p3/2 of Al in C2H6Al, bonded to 2 C, and to 2 F of the surface; counted from free AlMe3's Al bonded to 3 C; its sort is unchecked against measurements", "r²SCAN": 1.53, "HSE06": 1.57, "PBEsol": 1.35}, {"member": "GaMe3", "note": "2p3/2 of Ga in C2H6Ga, bonded to 2 C, and to F of the surface; counted from free GaMe3's Ga bonded to 3 C; its sort is unchecked against measurements", "r²SCAN": 2.39, "HSE06": 2.47, "PBEsol": 2.23}, {"member": "InMe3", "note": "3d5/2 of In in C2H6In, bonded to 2 C, and to 2 F of the surface; counted from free InMe3's In bonded to 3 C; its sort is unchecked against measurements", "r²SCAN": 1.92, "HSE06": 1.96, "PBEsol": 1.78}], "agreement": {"margin": 0.1, "all methods": {"on_each_member's_sign": {"agree": 3, "disagree": 0}, "on_each_pair's_order": {"agree": 3, "disagree": 0}}, "HSE06 against r²SCAN": {"on_each_member's_sign": {"agree": 3, "disagree": 0}, "on_each_pair's_order": {"agree": 3, "disagree": 0}, "mean_difference": 0.0533, "mean_absolute_difference_as_percent_of_the_mean_size": 2.7, "mean_absolute_difference_in_changes_between_members_as_percent_of_their_mean_size": 4.7}, "PBEsol against r²SCAN": {"on_each_member's_sign": {"agree": 3, "disagree": 0}, "on_each_pair's_order": {"agree": 3, "disagree": 0}, "mean_difference": -0.16, "mean_absolute_difference_as_percent_of_the_mean_size": 8.2, "mean_absolute_difference_in_changes_between_members_as_percent_of_their_mean_size": 4.7}}}, {"quantity": "C 1s binding energy from the clean face's vacuum level, in eV", "methods_and_checks": ["Plane-wave PAW DFT in VASP 6.6.1, as the difference of total energies with and without a core hole, corrected on a surface for the hole's periodic images. Each functional takes the same structure, which r²SCAN+rVV10 in our DFT code relaxed, mostly from a learned potential's proposal. Each element's binding energies are tied to one measured line, so the functionals' agreement on their size shows little, and it's their changes between members that test them. The runs have a frozen core, and on our test molecules r²SCAN's 2p shifts of Al, Si, P and S were on average 6 to 7% larger than all-electron PySCF's, by up to 0.6 eV, and some metals' were off by as large a share or more. A small shift whose initial- and final-state parts nearly cancel can be off by a larger one. A member with unlike atoms of an element gives the sort that its note names. Unless the quantity names an element, that atom can be of another element from one member to the next, as the one that binds comes first. Outside metals each face has its own zero, its vacuum level, so a change of binding energy between faces includes that of their potentials, and spectra wouldn't show it as it stands. Members can differ in their site and coverage, and their own records have the known errors."], "members": [{"member": "AlMe3", "note": "1s of C in CH3, bonded to 3 H, and to Al of the surface; its sort is unchecked against measurements", "r²SCAN": 289.81, "HSE06": 289.87, "PBEsol": 289.85}, {"member": "GaMe3", "note": "1s of C in CH3, bonded to 3 H, and to Al of the surface; its sort is unchecked against measurements", "r²SCAN": 289.8, "HSE06": 289.89, "PBEsol": 289.87}, {"member": "InMe3", "note": "1s of C in CH3, bonded to 3 H, and to Al of the surface; its sort is unchecked against measurements", "r²SCAN": 290.33, "HSE06": 290.41, "PBEsol": 290.36}], "agreement": {"margin": 0.1, "all methods": {"on_each_member's_sign": {"agree": 3, "disagree": 0}, "on_each_pair's_order": {"agree": 2, "disagree": 0, "too_close_to_tell": 1}}, "HSE06 against r²SCAN": {"on_each_member's_sign": {"agree": 3, "disagree": 0}, "on_each_pair's_order": {"agree": 2, "disagree": 0, "too_close_to_tell": 1}, "mean_difference": 0.0767, "mean_absolute_difference_as_percent_of_the_mean_size": 0.0, "mean_absolute_difference_in_changes_between_members_as_percent_of_their_mean_size": 5.7}, "PBEsol against r²SCAN": {"on_each_member's_sign": {"agree": 3, "disagree": 0}, "on_each_pair's_order": {"agree": 2, "disagree": 0, "too_close_to_tell": 1}, "mean_difference": 0.0467, "mean_absolute_difference_as_percent_of_the_mean_size": 0.0, "mean_absolute_difference_in_changes_between_members_as_percent_of_their_mean_size": 7.5}}}, {"quantity": "shift from the substrate's own line, of a surface atom that the species has changed, in eV", "methods_and_checks": ["Plane-wave PAW DFT in VASP 6.6.1, as the difference of total energies with and without a core hole, corrected on a surface for the hole's periodic images. Each functional takes the same structure, which r²SCAN+rVV10 in our DFT code relaxed, mostly from a learned potential's proposal. Each element's binding energies are tied to one measured line, so the functionals' agreement on their size shows little, and it's their changes between members that test them. The runs have a frozen core, and on our test molecules r²SCAN's 2p shifts of Al, Si, P and S were on average 6 to 7% larger than all-electron PySCF's, by up to 0.6 eV, and some metals' were off by as large a share or more. A small shift whose initial- and final-state parts nearly cancel can be off by a larger one. A member with unlike atoms of an element gives the sort that its note names. Unless the quantity names an element, that atom can be of another element from one member to the next, as the one that binds comes first. Outside metals each face has its own zero, its vacuum level, so a change of binding energy between faces includes that of their potentials, and spectra wouldn't show it as it stands. Members can differ in their site and coverage, and their own records have the known errors."], "members": [{"member": "AlMe3", "note": "2p3/2 of surface Al bonded to 2 O and F, and to C of the species; its sort is unchecked against measurements", "r²SCAN": -0.46, "HSE06": -0.49, "PBEsol": -0.41}, {"member": "GaMe3", "note": "2p3/2 of surface Al bonded to 3 O and F, and to C of the species; its sort is unchecked against measurements", "r²SCAN": -0.18, "HSE06": -0.2, "PBEsol": -0.19}, {"member": "InMe3", "note": "2p3/2 of surface Al bonded to 2 F and O, and to C of the species; its sort is unchecked against measurements", "r²SCAN": 0.02, "HSE06": 0.01, "PBEsol": 0.05}], "agreement": {"margin": 0.1, "all methods": {"on_each_member's_sign": {"agree": 2, "disagree": 0, "too_close_to_tell": 1}, "on_each_pair's_order": {"agree": 3, "disagree": 0}}, "HSE06 against r²SCAN": {"on_each_member's_sign": {"agree": 2, "disagree": 0, "too_close_to_tell": 1}, "on_each_pair's_order": {"agree": 3, "disagree": 0}, "mean_difference": -0.02, "mean_absolute_difference_as_percent_of_the_mean_size": 9.1, "mean_absolute_difference_in_changes_between_members_as_percent_of_their_mean_size": 4.2}, "PBEsol against r²SCAN": {"on_each_member's_sign": {"agree": 2, "disagree": 0, "too_close_to_tell": 1}, "on_each_pair's_order": {"agree": 3, "disagree": 0}, "mean_difference": 0.0233, "mean_absolute_difference_as_percent_of_the_mean_size": 13.6, "mean_absolute_difference_in_changes_between_members_as_percent_of_their_mean_size": 12.5}}}]}